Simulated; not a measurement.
{"formula": "GeSb4Te7", "space_group": "P-3m1", "property": "refractive index and optical absorption", "method": {"name": "r²SCAN+rVV10 by independent particles, moved to HSE06's gap, without excitons, local fields, phonons or spin–orbit coupling", "program": "dft", "known_error": "In our test on PbTe, whose gap spin–orbit coupling nearly closes, this method falsely made it a solar cell of 28% efficiency."}, "notes": ["Local fields would lower the index and the absorption most for light polarised perpendicular to its layers. In our tests on four layered semiconductors, that index less the one within the layers was 0.2 to 0.6 too high, so a large birefringence may be half the real one, and a small one many times too small or of the wrong sign. If p, d or f levels of Sb and Te form a band edge, spin–orbit coupling mixes them, which can shrink the spread between polarisations.", "The remaining notes are on the crystal's structure and ground state.", "Without spin–orbit coupling, a narrow gap in r²SCAN+rVV10 of a compound of Sb, Te, Hg or Tl can be too wide as well as too narrow.", "With spin–orbit coupling a gap in r²SCAN+rVV10 is usually too narrow, so it needn't be nearer the real one than the gap without."], "caution": "Some of these results are doubtful; see the notes after them.", "structure": {"cell": {"a": 4.269, "c": 24.073}, "sites": [["Ge", "1a", 0, 0, 0], ["Sb", "2d", "1/3", "2/3", 0.1527], ["Sb", "2d", "1/3", "2/3", 0.4176], ["Te", "1b", 0, 0, 0.5], ["Te", "2c", 0, 0, 0.2233], ["Te", "2d", "1/3", "2/3", 0.6532], ["Te", "2d", "1/3", "2/3", 0.9306]], "relaxed_in": "r²SCAN+rVV10", "starting_structure": "a calculated one from the Materials Project"}, "values": {"refractive_index_at_long_wavelengths": 6.33, "electronic_permittivity": 40.1, "refractive_index_at_589_nm": 5.0, "refractive_index_at_589_nm_by_polarisation": {"across c": 4.61, "along c": 5.71}, "birefringence_at_long_wavelengths": 0.568, "birefringence_at_589_nm": 1.103, "abbe_number": null, "onset_of_direct_absorption_at_1_per_μm_eV": 0.6, "onset_above_band_gap_eV": 0.1, "onset_of_direct_absorption_at_10_per_μm_eV": 1.0, "direct_absorption_at_589_nm_per_μm": 120, "efficiency_of_an_ideal_solar_cell_0.5_μm_thick_by_direct_absorption_percent": 14.3}, "ground_state": {"method": "r²SCAN+rVV10", "program": "dft", "energy_above_hull_meV_per_atom": 2, "magnetic_order": "none"}, "notes_on_the_results": {"notes": ["Spin–orbit coupling takes much of HSE06's gap, so this spectrum, which lacks it, may be far from the real one.", "Every transition is moved up by 0.20 eV, which makes the least direct gap 0.55 eV, as in HSE06. The band gap in HSE06 is 0.51 eV, and without phonons nothing is absorbed between the two.", "The transition across r²SCAN+rVV10's least direct gap, at A, is allowed: its Kane energy 2|p|²/m is 5.8 eV, as a mean over polarisations (8.8 across c and 0.00 along c). That is summed over the 2 transitions within about 0.03 eV of the lowest.", "Some polarisation reaches 1 per μm at 0.58 eV, and at 0.67 eV all of them do, a spread of 0.09 eV. By axis, it is first reached at 0.58 eV across c and 0.67 eV along c.", "Up to 8 eV, the mean ε₂, smoothed, has peaks of 70 at 1.8 eV and 6.1 at 7.4 eV.", "Light of 589 nm lies above the direct gap, so the index there is the real part of a complex one, which we haven't tested and which can change fast with the wavelength. The mean index doesn't rise from 656 nm to 486, where it is 6.37 and 3.51, so it has no Abbe number.", "Sunlight (AM1.5G) offers 66.5 mA/cm² above the band gap of 0.51 eV, of which a film 500 nm thick on a mirror, with no reflection at its front, absorbs 62.7. With only the radiative loss of a perfect absorber with that gap, a film's efficiency would be 14.3%.", "Spin–orbit coupling, which is left out, narrows the least direct gap by 0.46 eV, and may move the onsets by as much. A solar cell's efficiency could be far from this one.", "Spin–orbit coupling may invert these bands, which would make this spectrum's edge false.", "The onsets share the error of HSE06's gap. In our tests on 27 semiconductors to which it gave under 1 eV, HSE06 missed the measured gap by 0.2 eV on average."]}, "run_times": {"this_property": ["HSE06 single point with band energies (12 atoms, 98 k-points, bands at 5 k-points): 5.2 min on 16 vCPUs (AMD EPYC).", "r²SCAN+rVV10 single point with independent-particle optics, 2 runs (12 atoms, 144 k-points): 59 s (1 k-point for the optics, 17 empty bands) and 14 min (67 empty bands) on 4 vCPUs (Intel Xeon).", "Together these used 2.4 vCPU-hours."]}}